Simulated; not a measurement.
{"formula": "Ti3SiN2", "space_group": "P6_3/mmc", "property": "dilute substitutional solute", "of": {"solute": "Cu"}, "method": {"name": "r²SCAN supercell, relaxed in a fixed cell and corrected for its strain", "program": "dft", "known_error": "In pure non-magnetic metals, plain r²SCAN missed 22 measured heats of solution by 0.13 eV on average and up to 0.5, 32 changes of volume by 0.6 Å³ and up to 3.8, with transition metals' the worst, and 18 bindings with a vacancy by 0.07 eV and up to 0.2, and all three heats at saturation were 0.3 to 0.7 eV too high; no compound was checked."}, "notes": ["One atom of Cu took the place of one of Si or Ti or N in a supercell of 108 atoms that repeats every 8.9 Å, and the atoms were relaxed in the fixed cell. Each of four unlike sites was calculated.", "An element's sites are numbered in the order in which the structure lists them."], "structure": {"cell": {"a": 2.97, "c": 17.755}, "sites": [["Ti", "2a", 0, 0, 0], ["Ti", "4f", "1/3", "2/3", 0.1366], ["Si", "2b", 0, 0, 0.25], ["N", "4f", "1/3", "2/3", 0.569]], "relaxed_in": "r²SCAN", "starting_structure": "a calculated one from the Open Quantum Materials Database"}, "values": {"replaces": "Si", "heat_of_solution_from_its_element_eV": 0.08, "chemical_potential_of_the_replaced_atom_for_that_heat_from_its_element_eV": -0.39, "heat_of_solution_at_saturation_eV": 0.2, "change_of_volume_Å3_per_solute_atom": 0.9}, "ground_state": {"method": "r²SCAN", "program": "dft", "energy_above_hull_meV_per_atom": 42, "magnetic_order": "none"}, "notes_on_the_results": {"notes": ["Its heat of solution on Si is 0.08 eV, counted from fcc Cu (space group Fm-3m). By these energies the host lies above a mixture of other phases, and so can't grow in equilibrium. The conditions that those would set stand in for its growth, and of them the one that favours the solute most is taken, with a chemical potential, counted from the element at 0 K, of −0.39 eV for Si, in equilibrium with solid TiN from the Materials Project, solid TiSi from the Materials Project and solid Ti₅Si₃N (structure by analogy). The heat would be 1.74 eV on Ti2, 3.30 eV on Ti1 and 3.62 eV on N, in the growth that favours each. So those differences needn't be site preferences. The Cu prefers the site of Si to that of Ti2 by 2.00 eV where the host is grown poorest in Si or N, and the site of Si to that of Ti2 by 1.32 eV where it is poorest in Ti. At saturation the heat on Si is 0.20 eV, with chemical potentials, counted from the elements at 0 K, of −0.12 eV for Cu and −0.39 eV for Si, in equilibrium with solid TiN from the Materials Project, solid TiSi from the Materials Project, solid TiCuSi from the Materials Project and solid Ti₅Si₃N (structure by analogy). That heat depends on how stable solid Ti₅Si₃N really is, for which only a predicted structure was used. The higher the heat at saturation, the less dissolves. The host lies 42 meV per atom above its competing phases of other formulas, and is taken as level with them for the chemical potentials, which is a convention: setting them by the host and some of those phases could move a heat by many times that much.", "With the Cu on Si, relaxing moves the nearest atoms: 6 Ti by 0.06 Å outwards; 6 Si by 0.16 Å inwards. The Cu stays on the site, and as nearest neighbours has 6 Ti at 2.70 Å and 6 Si at 2.81 Å. By the cell's stress and the host's bulk modulus, each atom of Cu would swell the crystal by 0.9 Å³, or 8% of a mean atom's volume. The Cu has next to no moment.", "On Ti2 the Cu would change the volume by +0.8 Å³, and has 3 Si at 2.34 Å and 3 N at 2.43 Å. On Ti1 it would change the volume by +0.8 Å³, and has 6 N at 2.17 Å. On N it would change the volume by +11.8 Å³, and has 6 Ti at 2.24 to 2.35 Å.", "No site between the atoms was calculated. Each cell was relaxed again after the Cu had been pushed 0.3 Å off its place, so that no symmetry could hold it. That gained no more than 0.02 eV. A lower form may still have been missed. Zero-point motion and the entropy of vibrations are left out."]}, "run_times": {"this_property": ["Choice of a supercell: 1 s on 16 vCPUs (AMD EPYC).", "r²SCAN single point, 11 runs: from 7 s (12 atoms, 1,764 k-points) to 5.2 min (108 atoms, 196 k-points) on 16 vCPUs (Intel Xeon), summing to 24 min.", "r²SCAN relaxation in a fixed cell, 12 runs (108 atoms, 18 k-points): from 45 s (4 steps) to 6.2 min (6 steps) on 16 vCPUs (Intel Xeon), summing to 29 min.", "Together these used 14 vCPU-hours.", "Its runs, timed or not, include those on the perfect crystal, but not any shared ones behind its elements' energies and its competing phases."]}}